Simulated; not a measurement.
{"formula": "YNb2Fe9", "space_group": "R-3m", "property": "magnetic ground state among collinear orders", "method": {"name": "r²SCAN", "program": "dft", "known_error": "On metals of V to Ni other than oxides and halides in our tests, it told rightly whether a magnet has a net moment or is an antiferromagnet in 82 of 96, made strong magnets' net moments 14% too large on average, and gave moments to 13 of 22 that have no magnetic order. Its competing phases and elements may have used any of our builds. Put on one zero, their energies agreed within 0.13 meV per atom in nine of ten, but about one magnetic run in fifty ended in another state."}, "notes": ["The moments are spins alone, and a site's is that within a sphere whose radius is about 0.4 of its atom's shortest bond.", "A label such as Fe1 counts that element's sites, in the structure's order.", "The polarisation is averaged over about 0.1 eV.", "Moments that are too large can reverse the polarisation's sign, as they do in iron.", "r²SCAN puts the magnetic metals Cr, Fe and Co too low in energy beside many of their compounds, so one that has been made can seem unstable, most of all where that element is among its competing phases.", "In our tests r²SCAN made most magnetic metals' net moments too large, a few by over half. A weak moment can be several times too large, and even a large one may not be real."], "caution": "Some of these results are doubtful; see the notes after them.", "values": {"magnetic_order": "ferrimagnetic", "kind_of_order_is_decided_in_this_method": true, "net_moment_μB_per_formula_unit": 18.23, "magnetisation_T": 1.26, "site_moments_μB": {"Y": -0.3, "Nb": -0.89, "Fe1": 2.32, "Fe2": 2.69, "Fe3": 2.49}, "spin_polarisation_at_fermi_level_percent": 12, "list_of_orders": [{"order": "parallel spins on Fe1, Fe2 and Fe3 with Nb opposed", "energy_meV_per_magnetic_atom": 0}, {"order": "spins opposed in half of the Fe1–Fe3 pairs at 2.40 Å, none of the Fe2–Fe3 pairs at 2.48 Å and none at 2.49 Å", "energy_meV_per_magnetic_atom": 38}, {"order": "spins opposed in half of the Fe1–Fe3 pairs at 2.40 Å, half of the Fe2–Fe3 pairs at 2.48 Å and half at 2.49 Å", "energy_meV_per_magnetic_atom": 129}, {"order": "spins opposed in all of the Fe1–Fe3 pairs at 2.40 Å, all of the Fe2–Fe3 pairs at 2.48 Å and none at 2.49 Å", "energy_meV_per_magnetic_atom": 267}]}, "structure": {"cell": {"a": 4.954, "c": 23.734}, "sites": [["Y", "3a", 0, 0, 0], ["Nb", "6c", 0, 0, 0.1443], ["Fe", "3b", 0, 0, 0.5], ["Fe", "6c", 0, 0, 0.3332], ["Fe", "18h", 0.1655, 0.8345, 0.2477]], "relaxed_in": "r²SCAN", "starting_structure": "a calculated one from the Alexandria database"}, "ground_state": {"method": "r²SCAN", "program": "dft", "energy_above_hull_meV_per_atom": 7}, "notes_on_the_results": {"notes": ["By their coarse meshes of k-points, the list's energies can be several meV off.", "This is the lowest state found from 21 collinear starts. The list's distances and energies, per Fe, are from rougher runs with fewer k-points, on the structure relaxed from parallel spins. With the two compared states relaxed and with the full k-points, the best other state whose large spins aren't parallel lies 34 meV per Fe higher. The list leaves out further states, from +132 up."]}}